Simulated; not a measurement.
{"formula": "Cs3SbO3", "space_group": "P2_13", "property": "relaxed structure and formation energy", "method": {"name": "r²SCAN+rVV10", "program": "dft", "known_error": "On compounds with a large volume per atom in our tests, it missed measured formation enthalpies by 0.06 eV per atom and volumes by 1.7% on average. Its competing phases and elements may have used one too. Put on one zero, their energies agreed within 0.13 meV per atom in nine of ten, but about one magnetic run in fifty ended in another state."}, "notes": ["A learned potential took the relaxation's first steps, and DFT finished it. No distortion of lower symmetry was looked for, except any that an order of spins or orbitals brings, so the crystal may be unstable against one.", "The values with spin–orbit coupling rest on a further run, with no atom moved. All the others leave it out.", "The hull is built from a list of measured and predicted phases of these elements, in the same method. Most of those were relaxed by a learned potential and then loosely by DFT, which in a few left the potential's cell as it was.", "A label such as Cs1 counts that element's sites, in the structure's order.", "The formation energy is relative to bcc Cs, rhombohedral Sb and O₂ molecules.", "The gap in r²SCAN+rVV10 is typically 20 to 30% too narrow, by our tests."], "caution": "Some of these results are doubtful; see the notes after them.", "values": {"formation_energy_eV_per_atom": -1.708, "energy_above_hull_meV_per_atom": 0, "cohesive_energy_eV_per_atom": 3.66, "band_gap_eV": 3.55, "gap_is_direct": false, "least_direct_gap_eV": 3.59, "density_g_per_cm3": 5.05, "volume_Å3_per_atom": 26.72, "magnetic_order": "none", "formation_energy_with_spin_orbit_eV_per_atom": -1.705, "band_gap_with_spin_orbit_eV": 3.54, "least_direct_gap_with_spin_orbit_eV": 3.56, "dimensions_of_bonding": 3, "is_polar": false, "nearest_neighbours_Å": {"Sb–O": 1.94, "Cs–O": 2.86}, "neighbours": {"Cs1": "3 O at 2.86 Å [CsO₃, with angles of 89°]", "Cs2": "6 O (3 at 3.02 and 3 at 3.22 Å)", "Cs3": "6 O (3 at 3.06 and 3 at 3.16 Å)", "Sb": "3 O at 1.94 Å [SbO₃ trigonal pyramid]", "O": "1 Sb at 1.94 Å and 5 Cs at 2.86 to 3.22 Å"}, "shortest_distances_of_other_pairs_Å": {"Cs–Sb": 3.63, "Cs–Cs": 3.81}, "lowest_mixture_of_other_formulas": [{"formula": "Cs3SbO4", "space_group": "Pnma", "share_of_atoms": 0.857, "formation_energy_eV_per_atom": -1.769, "structure_is_from": "the Materials Project"}, {"formula": "Cs3Sb", "space_group": "Pmmn", "share_of_atoms": 0.143, "formation_energy_eV_per_atom": -0.578, "structure_is_from": "our own calculations"}], "energy_above_that_mixture_meV_per_atom": -109}, "measured": ["Measured at an unlisted temperature: a = 9.137 Å (Emmerling and Röhr, Acta Crystallographica C, 2001; COD 2012247). The relaxed volume is 1.9% smaller. In the measured cell, the relaxed fractional coordinates put every atom within 0.03 Å of its measured place.", "Measured: volume 27.24 Å³/atom (293 K, diffraction)."], "structure": {"cell": {"a": 9.078}, "sites": [["Cs", "4a", 0.02, 0.02, 0.02], ["Cs", "4a", 0.2736, 0.2736, 0.2736], ["Cs", "4a", 0.7779, 0.7779, 0.7779], ["Sb", "4a", 0.5046, 0.5046, 0.5046], ["O", "12b", 0.0057, 0.2062, 0.4595]], "relaxed_in": "r²SCAN+rVV10", "before_relaxation": {"source": "a measured one from the Crystallography Open Database", "space_group": "P2_13", "cell": {"a": 9.137}, "sites": [["Cs", "4a", 0.0186, 0.0186, 0.0186], ["Cs", "4a", 0.2732, 0.2732, 0.2732], ["Cs", "4a", 0.7773, 0.7773, 0.7773], ["Sb", "4a", 0.5036, 0.5036, 0.5036], ["O", "12b", 0.0055, 0.2041, 0.4592]]}}, "notes_on_the_results": {"notes": ["Learned potentials relaxed some other structures of this formula and put them higher, and DFT didn't calculate them, so one may still be lower. The nearest is in space group I-43m, and is estimated to lie about 50 meV per atom higher.", "The relaxed crystal is itself among the listed phases, one from the Materials Project, and the Materials Project or the COD lists a sample in its space group.", "No moments survive from a start with parallel spins.", "The band gap is indirect, from R to M. The least direct gap lies at a point near k = (0.5, 0.5, 0.43). Here k is in the reciprocal axes of the conventional cell."]}, "run_times": {"relaxation_and_ground_state": ["r²SCAN+rVV10 single point, 2 runs (28 atoms): 17 s (3×3×3 k-mesh, spin-polarised) and 21 s (54 k-points) on 16 vCPUs (AMD EPYC).", "r²SCAN+rVV10 single point (28 atoms, 3×3×3 k-mesh): 25 s on 4 vCPUs (AMD EPYC).", "r²SCAN+rVV10 relaxation (28 atoms, 3×3×3 k-mesh, 5 steps): 16 s on 16 vCPUs (AMD EPYC).", "r²SCAN+rVV10 single point with band energies, 3 runs (28 atoms, 3×3×3 k-mesh): from 26 s (bands at 32 k-points) to 56 s (bands at 59 k-points) on 16 vCPUs (AMD EPYC), summing to 1.8 min.", "r²SCAN+rVV10+SOC single point with band energies (28 atoms, 3×3×3 k-mesh, bands at 11 k-points): 42 s on 16 vCPUs (AMD EPYC).", "Together these used 56 vCPU-minutes."]}}